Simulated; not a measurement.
{"formula": "Mg2IrPd", "space_group": "P4/mmm", "property": "optical response and colour of a metal", "method": {"name": "r²SCAN", "program": "dft", "known_error": "In our tests on 21 metals, its reflectance near 633 nm missed the measured one by 4 percentage points in the median, but by 19 to 28 in copper, TiN and AuAl₂, and in an earlier test by 38 in VN."}, "notes": ["The spectrum is that of independent particles, without local fields or spin–orbit coupling. The free electrons' damping isn't calculated, but taken as 0.1 eV. The transitions between bands are smeared by 0.1 eV, and their lifetimes, which would smooth peaks and dips, are left out.", "A reflectance is a flat surface's at normal incidence, and the colour is that of its mirror reflection in daylight. They and ε are means over polarisations. The film is free-standing and has that mean ε, and the sunlight is AM1.5G. The sphere is far smaller than the wavelength, and a value for a range is a mean over photon energy.", "The lowest plasmon is taken as the first energy at which ε₁ rises through zero with an ε₂ under 2, or under 5 if that zero is sharp. The strongest peak of energy loss can lie far higher. Over 8 eV ε₁ often grazes zero, so the plasmon can be many eV wide, and another zero could have counted. Its energy hasn't been tested against measurement."], "values": {"unscreened_plasma_energy_of_free_electrons_eV": 5.87, "least_unscreened_plasma_energy_over_polarisations_eV": 5.64, "polarisation_of_plasmon_and_onset": "none, as they are those of the mean ε", "lowest_plasmon_eV": 15.74, "interband_onset_eV": null, "reflectance_percent": {"450 nm": 52, "550 nm": 64, "633 nm": 67, "650 nm": 65}, "permittivity_at_633_nm": {"ε1": -11, "ε2": 22}, "interband_ε2": {"0.5 eV": 32, "0.75 eV": 31, "1 eV": 24, "1.25 eV": 21, "1.5 eV": 21, "2 eV": 19, "3 eV": 9.6, "5 eV": 5.6}, "plasmonic_quality_−ε1/ε2_at_633_nm": 0.53, "colour_CIELAB": {"L*": 84, "a*": 0, "b*": 10, "C*": 10}, "sunlight_absorbed_by_an_opaque_piece_percent": 35, "daylight_through_a_10_nm_film_percent": 28, "width_of_hyperbolic_range_eV": 0.0, "absorption_of_a_small_sphere_in_water_um2_per_um3": {"400 to 700 nm": 21, "700 to 1350 nm": 5.6}, "mean_interband_ε2_from_800_to_2500_nm": 25}, "structure": {"cell": {"a": 3.13, "c": 6.191}, "sites": [["Mg", "2g", 0, 0, 0.241], ["Ir", "1c", 0.5, 0.5, 0], ["Pd", "1d", 0.5, 0.5, 0.5]], "relaxed_in": "r²SCAN", "starting_structure": "a calculated one from the Alexandria database"}, "ground_state": {"method": "r²SCAN", "program": "dft", "energy_above_hull_meV_per_atom": 17, "magnetic_order": "none"}, "notes_on_the_results": {"notes": ["The free electrons' plasma energy is 5.87 eV (6.0 across c and 5.6 along c). The mean ε₁ first rises through zero at 6.92 eV, but with an ε₂ of 2.5 that is too damped to count as a plasmon. With such a loss a zero counts only if its width is under a fifth of its energy, and this one's width is 3.49 eV. The lowest zero that is sharp, or has little loss, is the plasmon at 15.74 eV.", "The mean ε₂ of the transitions between bands is already over 1 at 0.3 eV, the lowest energy that is looked at, so no onset is given. A clear window, in which it stays under 1 just above the plasmon, is looked for only where the plasmon lies under 5 eV.", "At 633 nm, depending on the polarisation, it reflects 68% across c and 63% along c, a contrast of 6 points by the unrounded values.", "The absorption of a small sphere of it in water has no strong, clear peak between 0.5 and 5 eV, but rises to 87 μm² per μm³ by 5 eV. The sphere's plasmon needs ε₁ near −3.5 and a small ε₂.", "From 6.83 eV to 7.09 eV, ε₁ is negative for one polarisation and positive for another. But to count as hyperbolic it has to be larger in size than ε₂ in both, and no such range is 0.05 eV wide. Within that stretch it comes nearest at 6.98 eV, where ε is 0.23 + 2.5i across c and −0.21 + 2.3i along c.", "The remaining notes are on the crystal's structure and ground state.", "Spin–orbit coupling takes the ground state's density of states at the Fermi level from 0.28 to 0.36 per eV per atom."]}, "run_times": {"this_property": ["r²SCAN single point with independent-particle optics (4 atoms, 968 k-points, 484-point k-mesh for the optics, 58 bands, k·p interpolation between the k-points): 37 s on 4 vCPUs (Intel Xeon)."]}}